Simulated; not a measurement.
{"property": "capture of carriers at a defect's level", "host": "silicon", "formula": "Si", "space_group": "Fd-3m", "defect": "an interstitial Rh", "symbol": "Rh_i", "level": "(0/-1)", "series": ["Capture at the levels of Rh_i in silicon", "Capture at the (0/-1) level of Rh_i in silicon, alone and with a neighbouring defect", "Capture at the (0/-1) level of interstitials in silicon", "Capture at the (0/-1) level of interstitial Rh, in several hosts"], "method": "Every value is calculated by DFT, and not measured, in our plane-wave PAW DFT code. Each is under its method's name: the screened hybrid HSE06; DD-r²SCAN, which is r²SCAN with a share of 1/ε∞ = 0.089 of unscreened exact exchange; the middle-range hybrid HISS; or plain r²SCAN, whose gap is too narrow. The cell has 216 sites, on r²SCAN's lattice, with a shifted 2×2×2 k-mesh and smooth cutoffs centred on 360 eV (HSE06 and HISS) and 450 eV (DD-r²SCAN and r²SCAN). Each charge's start came from a search of many sites, shapes and spins in r²SCAN and HSE06. HSE06 relaxed those starts. To find two states that a downhill path joins, one charge's structure is then given the other charge and relaxed. Each method relaxed both states at those spins, and followed each along the line through the minima, with closed shells kept unpolarised. Lower electronic states were searched for at both minima's structures, and not at the other points. The points take a looser SCF tolerance than the default, which moved a test's energy by under 0.2 meV. Where the carrier leaves its orbital on the defect, the difference of the two curves is extended as a straight line. Levels have Kumagai and Oba's correction (Phys. Rev. B 89, 195205), and count from that method's own band edges. Cross-sections follow Alkauskas, Yan and Van de Walle (Phys. Rev. B 90, 075202), on each method's anharmonic curves. All take HSE06's electron–phonon coupling with the bands within 26 meV of the edge, uncorrected for the cell's charge, and a point charge's Sommerfeld factor at HSE06's harmonic mean mass. That analysis is by our own code. There is no spin–orbit coupling, dispersion term, vibrational entropy or narrowing of the gap by vibrations.", "lab_check": {"result": "This kind missed most of the marks that were set before it was compared with measurements. Only its levels passed. The figures are HSE06's, mostly for Si, Ge and GaN, and no gate oxide or silicon nitride was checked.", "levels": "Passed in HSE06 and DD-r²SCAN, and missed in the other two. 55 of 57 were found, and missed by 0.13 eV on average (10% of the gap), and by up to 0.67. DD-r²SCAN's missed by 0.13, HISS's by 0.18 and r²SCAN's by 0.28. Differences within a host missed by 0.14 eV, which is 90% of their mean size, though those over 0.2 eV had the right sign in 93% of pairs. The only three in oxides (Ga₂O₃ and ZnO) were all about 0.4 eV too shallow (34 to 71% of their depth). HSE06's gaps of GaN and AlN are 8% too narrow, and the other hybrids' 5 to 16% too wide. Oxides' gaps may be further off.", "relaxation_energies": "Missed. 20 were too large by 0.17 eV on average (53% of the measured mean), as an offset and not a factor, and the other hybrids' were larger still. In GaN about 0.07 eV of that comes from how the measured ones are defined. Changes within a host were good to 28%, and those over 0.1 eV had the right sign in 96% of pairs. Ten phonon energies were 37% too low, largely as they leave out the ions beyond the cell.", "light": "Missed. All 16 energies were too low, by 0.45 eV on average (17%; DD-r²SCAN's missed by 12% and HISS's by 11%) and by up to 1.3 in ZnO, though changes over 0.2 eV within a host all had the right sign. Ten widths in GaN were within 11% on average, but their order was unreliable.", "cross_sections": "Missed badly. 30 of 44 got a value. The 16 that release under three times their relaxation energy were off by a median factor of 10, and by up to 10⁵. The other 14 were off by a median factor of about 6,000, and by up to 10¹⁰ or more, nearly all too low, as were all 7 at attractive centres.", "barriers": "Missed. The cross-sections' own had a value for only 11, which missed by 0.02 eV on average, or as much as their size. Of the 16 classical barriers on the curves, 8 were under 0.1 eV, and the rest were 0.12 to 2.3 eV. So a high barrier or a small cross-section here doesn't show that the real capture is slow."}, "known_error": "A random sample, of 69 levels of 25 defects, was repeated in HSE06 in a cell about twice as large, at one k-point. In gaps over 2 eV the levels moved by 0.3% of the gap on average, the relaxation energies by 1.5% of their mean and the barriers by 5% of theirs. In narrower gaps those were 1.3%, 7% and 27%, the last mostly in a few cases. Cross-sections typically moved under twofold, but at worst by over 10⁵ (in Ge). By the later, fuller set of those repeats, about one in nine distances between the minima, and one in seven Huang–Rhys factors, moved by 10% or more. Searching 26 crossings in all coordinates changed their barriers by about 20% of their mean, and lowered 5 by over 0.1 eV. In a small cell, VASP's HSE06 repeated 172 sums of the two relaxation energies to 0.3% of their mean in the wider gaps, and to 0.5% in the narrower. In one more it ended in another electronic state, and was 55% higher. A barrier that rests on an extended curve is rough. Searching 47 defects again, with three times the random moves, found a state that was over 0.1 eV lower at 5 of their 154 stable charges (3%), all in oxides.", "definitions": "Q is the mass-weighted distance along the straight line from the higher charge's minimum (x = 0) to the lower's (x = 1). A charge's relaxation energy is its energy at the other's structure above its own minimum. Its phonon energy is from the cell's curvature along Q about that minimum, and its Huang–Rhys factor counts the phonons in its relaxation. A barrier on the curves is the least classical energy at which the two states meet, with the carrier at its band's edge. Tunnelling or a crossing off the line can make a real activation energy far lower, and a repulsive centre's field adds to it. Marcus's is (released − λ)²/4λ, for the mean relaxation energy λ, where the two are within twofold. A capture is inverted if it releases more than the final charge's relaxation energy. Light's energies are vertical ones, between the level and that band's edge. They're given where they lie in the gap and both charges keep the carrier on the defect, and don't show that it glows. A width is at half height, for a Gaussian. It takes one vibration along the line for all those in the cell, and so is narrower than they would give wherever soft and stiff ones both take part. A cross-section is for direct capture by many phonons alone, into one final structure, and is the coefficient over √(3kT/m), with the density-of-states mass. It leaves out capture through excited or hydrogen-like states, other vibrations, Auger capture and light, so a real one can be far larger. The carrier is taken to be in its band, though many oxides trap holes by themselves. A host's atom between the sites, with an empty site beside it, has sometimes just swung aside by about 1 Å, with its bonds whole. A small v is a vacancy.", "notes_with_values_in_HSE06_unless_they_name_another_method": ["Some of these results are doubtful; see the notes after them."], "band_gap_eV": {"HSE06": 1.14, "DD-r²SCAN": 1.15, "HISS": 1.42, "r²SCAN": 0.77}, "level_above_valence_band_eV": {"HSE06": 0.58, "DD-r²SCAN": 0.55, "HISS": 0.85, "r²SCAN": 0.34}, "distance_between_the_minima_u½Å": {"HSE06": 4.41, "DD-r²SCAN": 4.16, "HISS": 5.16, "r²SCAN": 3.21}, "longest_move_of_an_atom_Å": {"HSE06": 0.41, "DD-r²SCAN": 0.39, "HISS": 0.49, "r²SCAN": 0.29}, "states": [{"charge": 0, "net_spin_μB": 1, "structure_in_HSE06": "One Rh lies between the sites, with 10 Si at 2.40 to 2.92 Å.", "relaxation_energy_eV": {"HSE06": 0.23, "DD-r²SCAN": 0.21, "HISS": 0.31, "r²SCAN": 0.13}, "phonon_energy_meV": {"HSE06": 12, "DD-r²SCAN": 11, "HISS": 12, "r²SCAN": 11}, "Huang_Rhys_factor": {"HSE06": 20.0, "DD-r²SCAN": 18.0, "HISS": 26.0, "r²SCAN": 12.0}}, {"charge": -1, "net_spin_μB": 0, "structure_in_HSE06": "One Rh lies between the sites, with 10 Si at 2.36 to 3.05 Å.", "relaxation_energy_eV": {"HSE06": 0.08, "DD-r²SCAN": 0.06, "HISS": 0.14, "r²SCAN": 0.03}, "phonon_energy_meV": {"HSE06": 10, "DD-r²SCAN": 10, "HISS": 11, "r²SCAN": 8}, "Huang_Rhys_factor": {"HSE06": 8.0, "DD-r²SCAN": 6.2, "HISS": 13.0, "r²SCAN": 3.8}}], "electron_capture": {"reaction": "Rh_i(0) + e⁻ → Rh_i(-1)", "centre": "neutral", "energy_released_eV": {"HSE06": 0.56, "DD-r²SCAN": 0.6, "HISS": 0.57, "r²SCAN": 0.43}, "barrier_on_the_curves_eV": {"HSE06": "not found, as the level stops moving", "DD-r²SCAN": "not found, as the level stops moving", "HISS": "not found, as the level stops moving", "r²SCAN": "not found, as the level stops moving"}, "emitted_light_eV": {"HSE06": 0.48, "DD-r²SCAN": 0.54, "HISS": 0.44, "r²SCAN": 0.4}, "absorbed_light_that_frees_the_carrier_eV": {"HSE06": 0.79, "DD-r²SCAN": 0.81, "HISS": 0.89, "r²SCAN": 0.56}, "no_cross_section": "No usable electron–phonon coupling was obtained."}, "hole_capture": {"reaction": "Rh_i(-1) + h⁺ → Rh_i(0)", "centre": "attractive", "energy_released_eV": {"HSE06": 0.58, "DD-r²SCAN": 0.55, "HISS": 0.85, "r²SCAN": 0.34}, "barrier_rests_on_an_extended_curve_in": "r²SCAN", "barrier_on_the_curves_eV": {"HSE06": "not found, as the level stops moving", "DD-r²SCAN": "not found, as the level stops moving", "HISS": "not found, as the level stops moving", "r²SCAN": 0.16}, "emitted_light_eV": {"HSE06": 0.35, "DD-r²SCAN": 0.34, "HISS": 0.54, "r²SCAN": 0.22}, "its_width_at_0_K_eV": {"r²SCAN": 0.08}, "absorbed_light_that_frees_the_carrier_eV": {"HSE06": 0.66, "DD-r²SCAN": 0.61, "HISS": 0.99, "r²SCAN": 0.38}, "doubts_on_the_cross_section": "An attractive centre often captures much faster through its hydrogen-like states.", "direct_multiphonon_cross_section_at_300_K_cm²": {"r²SCAN": 3.3e-15}, "in_HSE06": {"coupling_eV_per_u½Å": 0.018, "coupling_taken_at": "Rh_i(0)", "Sommerfeld_factor_at_300_K": 6.9}}, "agreement_between_methods": {"the_level_lies": {"in the gap's upper half": "HSE06 and HISS", "in the gap's lower half": "DD-r²SCAN and r²SCAN"}, "the_electron's_capture_is": {"inverted": "HSE06, DD-r²SCAN, HISS and r²SCAN"}, "the_hole's_capture_is": {"inverted": "HSE06, DD-r²SCAN, HISS and r²SCAN"}, "range_of_λ_among_the_hybrids_as_percent_of_its_mean": 53}, "atoms_in_HSE06": {"orbital_that_takes_the_carrier": "By Löwdin's projections at x = 0.5 and one k-point, which can make like atoms differ, it has 40% on Rh1 (mostly d), 8% on Si4 (mostly p), 7% on Si1 (mostly p) and 7% on Si2 (mostly p), and 5% on the half of the atoms that is furthest from the defect.", "bonds_and_near_distances_that_change_most_Å_from_0_to_-1": ["Si6–Rh1 2.710 → 3.052", "Si7–Rh1 2.711 → 3.052", "Si3–Rh1 2.496 → 2.779", "Si9–Rh1 2.713 → 2.478", "Si8–Rh1 2.711 → 2.478", "Si10–Rh1 2.915 → 3.052"], "columns": "atom | place at x = 0, in Å from the defect's middle | move to x = 1, in Å | moments at x = 0 and 1, in μB", "nearest_atoms": ["Rh1 | 0.00 0.00 0.00 | 0.14 -0.28 -0.28 | 0.48 0.00", "Si1 | 1.31 1.42 -1.43 | -0.04 0.04 0.02 | 0.05 0.00", "Si2 | 1.31 -1.43 1.42 | -0.04 0.02 0.04 | 0.05 0.00", "Si3 | -1.56 1.38 1.38 | 0.10 -0.05 -0.05 | 0.04 0.00", "Si4 | -1.56 -1.38 -1.38 | -0.04 -0.03 -0.03 | 0.04 0.00", "Si5 | 2.61 0.00 0.00 | -0.03 0.01 0.01 | 0.00 0.00", "Si6 | -0.13 -0.01 2.71 | 0.01 0.00 0.05 | 0.02 0.00", "Si7 | -0.14 2.71 -0.01 | 0.01 0.05 0.00 | 0.02 0.00", "Si8 | -0.14 0.01 -2.71 | -0.01 0.00 -0.01 | 0.02 0.00", "Si9 | -0.13 -2.71 0.01 | -0.01 -0.01 0.00 | 0.02 0.00", "Si10 | -2.92 0.00 0.00 | 0.02 -0.01 -0.01 | 0.00 0.00", "Si11 | -2.88 2.74 2.74 | 0.04 -0.04 -0.04 | 0.00 0.00"]}, "curves_in_HSE06": {"columns": "x | Q in u½Å | the cell's energy in eV above its own minimum, of Rh_i(0) | of Rh_i(-1). Brackets mark a point that the curve leaves out, as one charge's electrons are changing their state there or before it, and a dash one that wasn't obtained.", "points": ["-2.19 | -9.66 | 2.675 | –", "-1.84 | -8.13 | 1.575 | –", "-1.31 | -5.76 | 0.638 | (0.572)", "-0.68 | -3.01 | 0.159 | 0.152", "0.00 | 0.00 | 0.000 | 0.082", "0.25 | 1.10 | 0.019 | 0.065", "0.50 | 2.21 | 0.073 | 0.039", "0.75 | 3.31 | 0.156 | 0.013", "1.00 | 4.41 | (0.234) | 0.000", "1.73 | 7.62 | (0.383) | 0.165", "2.37 | 10.44 | (0.720) | 0.563", "3.09 | 13.64 | – | 1.113", "3.82 | 16.85 | – | 1.796"]}, "host_crystal": {"primitive_cell_Å": ["0.0000 2.7221 -2.7221", "-2.7221 -2.7221 0.0000", "0.0000 2.7221 2.7221"], "supercell_matrix": [[-3, -6, -3], [-3, 0, 3], [-3, 0, -3]], "nearest_image_Å": 16.3, "means_over_directions_in_HSE06": {"optical_permittivity": 11.22, "static_permittivity": 11.2}, "masses_of_one_band_and_valley_in_HSE06": {"electron": {"density_of_states": 0.32, "harmonic_mean": 0.26}, "hole": {"density_of_states": 0.57, "harmonic_mean": 0.22}}}, "notes_on_the_results": {"notes_with_values_in_HSE06_unless_they_name_another_method": ["In HSE06, DD-r²SCAN, HISS and r²SCAN the level stops moving along the line before it reaches the conduction band. An excited state, which an extended curve may follow, or other motions could still take it there, so this doesn't show that electrons are captured slowly.", "In HSE06, DD-r²SCAN and HISS the level stops moving along the line before it reaches the valence band. An excited state, which an extended curve may follow, or other motions could still take it there, so this doesn't show that holes are captured slowly.", "In HSE06 the carrier changes its orbital on the defect between the minima. The curves keep to one orbital, so barriers beyond that change are less sure.", "In DD-r²SCAN the curves leave out one or more points at or between the minima, from where the energy or slope breaks from their trend, so barriers beyond that are less sure."]}, "run_times": ["HSE06 relaxation and search for lower electronic states in our DFT code, 3 runs (217 atoms): 38 to 43 s each on one H100.", "HSE06 in our DFT code: both charges' relaxations, the points of both curves, and the searches for lower electronic states (217 atoms): 440 s on one H100.", "HSE06 relaxation of the perfect supercell, and band edges in the primitive cell, in our DFT code (216 atoms): 15 s on one H200.", "HSE06 electron–phonon couplings with the band edges in our DFT code (217 atoms): 501 s on one H100.", "DD-r²SCAN in our DFT code: both charges' relaxations, the points of both curves, and the searches for lower electronic states (217 atoms): 691 s on one H100.", "DD-r²SCAN relaxation of the perfect supercell, and band edges in the primitive cell, in our DFT code (216 atoms): 22 s on one H200.", "HISS in our DFT code: both charges' relaxations, the points of both curves, and the searches for lower electronic states (217 atoms): 634 s on one H100.", "HISS relaxation of the perfect supercell, and band edges in the primitive cell, in our DFT code (216 atoms): 27 s on one H200.", "r²SCAN in our DFT code: both charges' relaxations, the points of both curves, and the searches for lower electronic states (217 atoms): 4,712 s on 32 vCPUs (Intel Xeon).", "r²SCAN relaxation of the perfect supercell, and band edges in the primitive cell, in our DFT code (216 atoms): 46 s on 32 vCPUs (AMD EPYC)."]}